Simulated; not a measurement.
{"material": "amorphous SiO₂/largely crystalline HfO₂ with an oxide layer of Pa", "family": "dipole layers between amorphous silica and largely crystalline hafnia", "design": {"dopant": "Pa", "codopant": null, "share": 50}, "added_cations_1e14_per_cm2": {"Pa": 7.26}, "method": "Learned potentials made this structure. NEP89 quenched the two films, and PET-MAD relaxed them, and then, with every mass set to 25 u, melted the middle of the stack at 5000 K, held it at 3200 K for 4.5 ps, cooled it to 1400 K in 9 ps and then to 100 K, and relaxed it. r²SCAN at 500 eV (PAW, Γ point, dipole correction) then relaxed it for up to 12 steps, towards 0.12 eV/Å. Atoms tagged 0 stayed where the potentials put them, and those tagged 2 moved as one body. The undoped stacks' and crystalline oxides' values were calculated beforehand in the DFT code, with the same PAW files. A threshold shift is the vacuum step of a blank, which is the same stack with a layer of HfO₂, less this stack's.", "check_against_measurements": "This method missed its check: for six elements, differences between mean shifts were 0.32 V off, where 0.25 was allowed and predicting no change gives 0.44. That supports a large change's direction, and not its size. The other quantities are unchecked. No measured shift was compared for Pa.", "limits": "There is no silicon channel, gate metal or fixed charge, and the layer was put at the interface by hand. The potentials have no explicit long-range electrostatics. PET-MAD's energies favour large dipoles more than r²SCAN's do, so it probably exaggerates differences between layers. The slab's free faces can set its gap. The melt's height is fixed by an assumed volume for each oxide, which the added thickness mostly repeats.", "note": "This is one small glass. Its step scatters from glass to glass by 0.6 to 1.2 V, depending on the layer, so only the mean of many is a prediction. A state's shares are as the DFT code divides it among the atoms, and another division would give other shares.", "zero_of_the_shifts": "The blank only adds HfO₂ to HfO₂, which should shift nothing, yet its vacuum step lies 0.26 ± 0.05 V from that of the stack with no layer, for an unknown cause. So the zero of these shifts is unsure by about that much, and those from the blank were mostly more negative than the measured ones.", "threshold_shift_of_all_cells_V": {"mean": -0.263, "standard_error": 0.056, "cells": 127, "mean_from_the_stack_with_no_layer": 0.001}, "r2SCAN": {"vacuum_step_hafnia_less_silica_eV": -0.706, "slab_gap_eV": 1.95, "highest_filled_state_shares": {"O": 0.95, "Si": 0.0, "Hf": 0.04, "Pa": 0.0}, "lowest_empty_state_shares": {"O": 0.1, "Si": 0.0, "Hf": 0.0, "Pa": 0.9}, "threshold_shift_V": -0.865, "largest_force_left_eV_per_angstrom": 0.078, "dopants": {"Pa": {"effective_coordination_number": 4.98, "oxygen_bond_angstrom": 2.157, "share_of_its_oxygens_on_Si": 0.4, "share_of_its_oxygens_on_Hf": 0.6}}, "Si_O_Si_bridges": 38, "oxygens_on_one_Si": 20, "O_O_bonds": 0}, "structure_from_the_learned_potentials": {"cell_angstrom": [10.5, 10.5, 30.0], "elements": "O Si Si O O Si Si O O Si O O O O O O Si Si O O O O O Si O O O O O Si O O Si Si Si O O O O O Si O Si O O Si O Si O O O O O O Si Si Si O Si O Si O O O O O Si Si Si O O O O O O O Hf O O Hf Hf O Hf O Hf O O Hf O O O Hf O O Hf O Hf O O Hf O O O O Hf O O O Hf Hf O O O Hf O Hf O Hf O O O Hf O Hf O Hf O O O Hf O O Hf O O Hf O Hf O O O Hf O O O O Pa O O O O O O Pa O O Pa O Pa O O O Pa O O Pa O O O O Pa Pa", "tags": "0111011010010010000011001111000001011000110100110100011000110100110110001221211212112121121222211112112222122112222121112112211212111221221121221111111111111111111111111111", "positions_angstrom": [[3.617, 1.126, 7.458], [9.245, 7.861, 12.487], [6.805, 1.805, 11.242], [7.992, 1.054, 10.372], [2.63, 7.328, 5.631], [3.814, 4.58, 14.492], [1.435, 1.421, 10.909], [6.095, 4.151, 5.868], [7.423, 2.884, 12.353], [1.507, 3.139, 6.254], [9.418, 0.23, 6.085], [1.883, 8.402, 9.974], [2.141, 4.634, 6.015], [0.182, 6.115, 6.077], [6.032, 2.778, 10.207], [10.441, 2.784, 5.922], [6.279, 2.517, 6.058], [1.749, 6.162, 6.407], [7.219, 9.412, 6.937], [8.988, 1.961, 8.008], [6.649, 2.651, 21.016], [4.958, 3.915, 15.508], [2.459, 2.173, 5.357], [8.832, 9.543, 7.038], [0.977, 2.596, 11.921], [4.494, 8.928, 10.724], [8.667, 7.382, 11.02], [2.094, 0.353, 11.965], [9.32, 8.074, 6.642], [2.61, 7.685, 8.727], [4.846, 8.746, 6.398], [6.202, 2.205, 7.657], [6.778, 5.261, 6.859], [5.534, 6.471, 12.733], [9.443, 6.507, 7.013], [0.138, 1.04, 10.016], [10.366, 3.599, 14.117], [1.699, 2.822, 7.849], [9.465, 6.393, 8.645], [7.808, 2.2, 5.607], [2.034, 5.326, 16.618], [5.594, 6.558, 11.106], [3.26, 8.761, 6.174], [9.101, 4.811, 10.859], [5.09, 1.649, 5.342], [9.194, 1.832, 6.383], [2.712, 1.711, 9.94], [1.32, 7.83, 11.393], [9.324, 9.931, 8.536], [9.434, 6.769, 19.508], [3.969, 6.852, 9.04], [2.619, 8.9, 7.652], [6.53, 4.688, 8.358], [8.285, 8.773, 13.408], [2.835, 9.864, 19.822], [3.077, 2.262, 8.485], [6.088, 8.315, 7.304], [6.265, 6.781, 6.814], [9.586, 6.242, 10.258], [0.12, 8.662, 12.122], [3.602, 1.123, 5.827], [3.106, 2.979, 18.574], [8.343, 5.433, 6.514], [1.749, 6.509, 8.015], [5.754, 0.967, 12.195], [8.94, 0.213, 16.915], [5.746, 3.326, 8.736], [9.212, 0.901, 9.27], [5.061, 7.596, 9.998], [5.972, 8.356, 8.937], [3.092, 10.142, 5.324], [4.138, 3.494, 8.585], [1.621, 9.578, 20.9], [0.337, 7.898, 22.652], [0.386, 9.649, 24.607], [5.53, 6.899, 16.245], [1.752, 9.648, 23.132], [4.383, 4.856, 20.298], [5.377, 1.319, 18.579], [7.001, 2.641, 23.151], [7.559, 7.855, 20.109], [5.59, 0.896, 22.662], [4.777, 2.844, 17.475], [10.433, 1.553, 19.291], [9.592, 4.392, 24.243], [1.533, 6.135, 20.867], [8.445, 9.645, 24.672], [6.281, 4.519, 20.323], [1.645, 3.04, 20.977], [8.112, 4.391, 22.864], [9.847, 2.881, 16.969], [7.001, 6.142, 23.15], [3.188, 9.646, 24.666], [8.446, 6.145, 24.672], [1.752, 2.647, 23.129], [7.975, 8.735, 18.255], [0.445, 7.893, 20.429], [6.878, 9.566, 15.6], [6.163, 4.126, 18.25], [7.004, 9.643, 23.146], [6.741, 9.511, 21.011], [4.081, 0.063, 20.517], [5.631, 2.641, 24.623], [5.585, 4.39, 22.664], [1.751, 6.148, 23.132], [2.867, 7.898, 22.848], [7.265, 6.058, 21.082], [8.115, 7.893, 22.859], [9.591, 7.894, 24.242], [1.29, 2.291, 17.801], [7.671, 0.674, 19.228], [5.586, 7.887, 22.664], [8.445, 2.641, 24.676], [9.593, 0.894, 24.241], [5.632, 6.139, 24.623], [9.47, 10.281, 18.92], [0.335, 4.396, 22.651], [5.916, 0.771, 20.516], [4.482, 1.362, 16.058], [9.329, 9.132, 20.588], [0.388, 2.647, 24.608], [8.953, 10.112, 14.992], [0.675, 4.116, 18.922], [4.334, 4.395, 24.244], [5.63, 9.643, 24.613], [9.727, 7.27, 17.494], [3.009, 5.68, 17.952], [2.869, 0.895, 22.846], [8.46, 3.931, 19.51], [4.334, 7.894, 24.244], [6.845, 2.054, 16.595], [6.986, 6.038, 13.348], [6.796, 0.052, 17.471], [2.865, 4.4, 22.848], [0.387, 6.145, 24.609], [4.4, 7.402, 18.009], [0.34, 0.901, 22.65], [4.335, 0.894, 24.243], [9.227, 8.214, 15.762], [3.212, 10.382, 14.296], [8.118, 0.894, 22.856], [2.542, 4.652, 19.839], [3.188, 2.646, 24.659], [3.188, 6.148, 24.664], [0.328, 8.736, 18.466], [2.572, 7.89, 12.407], [3.897, 9.636, 12.54], [5.962, 7.066, 19.13], [4.524, 5.307, 13.228], [3.108, 3.232, 13.9], [3.146, 8.356, 19.282], [2.877, 5.649, 15.252], [9.588, 6.483, 13.34], [10.11, 3.349, 20.543], [2.331, 0.323, 18.554], [1.553, 1.12, 16.167], [1.372, 1.975, 14.005], [0.66, 6.133, 16.811], [8.914, 4.472, 12.983], [5.121, 9.353, 17.608], [0.61, 6.434, 10.865], [8.21, 5.99, 16.816], [3.27, 10.139, 16.55], [2.926, 8.23, 16.542], [7.706, 3.872, 14.892], [6.274, 2.283, 14.414], [1.847, 3.723, 16.451], [5.267, 7.95, 13.396], [7.776, 1.084, 14.231], [10.48, 0.505, 14.064], [7.116, 7.442, 15.227], [8.175, 3.834, 17.166]]}, "structure_after_r2SCAN": {"cell_angstrom": [10.5, 10.5, 30.0], "elements": "O Si Si O O Si Si O O Si O O O O O O Si Si O O O O O Si O O O O O Si O O Si Si Si O O O O O Si O Si O O Si O Si O O O O O O Si Si Si O Si O Si O O O O O Si Si Si O O O O O O O Hf O O Hf Hf O Hf O Hf O O Hf O O O Hf O O Hf O Hf O O Hf O O O O Hf O O O Hf Hf O O O Hf O Hf O Hf O O O Hf O Hf O Hf O O O Hf O O Hf O O Hf O Hf O O O Hf O O O O Pa O O O O O O Pa O O Pa O Pa O O O Pa O O Pa O O O O Pa Pa", "tags": "0111011010010010000011001111000001011000110100110100011000110100110110001221211212112121121222211112112222122112222121112112211212111221221121221111111111111111111111111111", "positions_angstrom": [[3.617, 1.126, 7.458], [9.304, 7.805, 12.457], [6.85, 1.823, 11.23], [8.027, 1.059, 10.376], [2.63, 7.328, 5.631], [3.944, 4.53, 14.407], [1.482, 1.346, 10.896], [6.095, 4.151, 5.868], [7.483, 2.891, 12.333], [1.507, 3.139, 6.254], [9.418, 0.23, 6.085], [1.893, 8.394, 9.979], [2.141, 4.634, 6.015], [0.182, 6.115, 6.077], [6.038, 2.772, 10.209], [10.441, 2.784, 5.922], [6.279, 2.517, 6.058], [1.749, 6.162, 6.407], [7.219, 9.412, 6.937], [8.988, 1.961, 8.008], [6.866, 2.61, 20.927], [5.074, 3.863, 15.429], [2.459, 2.173, 5.357], [8.832, 9.543, 7.038], [1.063, 2.519, 11.924], [4.504, 8.896, 10.756], [8.718, 7.338, 11.002], [2.173, 0.268, 11.932], [9.32, 8.074, 6.642], [2.61, 7.685, 8.727], [4.846, 8.746, 6.398], [6.202, 2.205, 7.657], [6.778, 5.261, 6.859], [5.64, 6.421, 12.67], [9.443, 6.507, 7.013], [0.161, 1.007, 10.021], [10.466, 3.522, 14.058], [1.699, 2.822, 7.849], [9.465, 6.393, 8.645], [7.808, 2.2, 5.607], [2.197, 5.333, 16.533], [5.665, 6.53, 11.046], [3.26, 8.761, 6.174], [9.155, 4.767, 10.86], [5.09, 1.649, 5.342], [9.194, 1.832, 6.383], [2.739, 1.675, 9.928], [1.362, 7.759, 11.377], [9.324, 9.931, 8.536], [9.626, 6.757, 19.444], [3.969, 6.852, 9.04], [2.619, 8.9, 7.652], [6.53, 4.688, 8.358], [8.359, 8.736, 13.371], [3.007, 9.868, 19.733], [3.077, 2.262, 8.485], [6.088, 8.315, 7.304], [6.265, 6.781, 6.814], [9.627, 6.193, 10.238], [0.177, 8.6, 12.108], [3.602, 1.123, 5.827], [3.278, 2.988, 18.443], [8.343, 5.433, 6.514], [1.749, 6.509, 8.015], [5.831, 1.009, 12.244], [9.105, 0.194, 16.844], [5.746, 3.326, 8.736], [9.236, 0.899, 9.26], [5.074, 7.581, 9.987], [5.972, 8.356, 8.937], [3.092, 10.142, 5.324], [4.138, 3.494, 8.585], [1.816, 9.541, 20.81], [0.552, 7.87, 22.565], [0.6, 9.621, 24.52], [5.738, 6.87, 16.175], [1.966, 9.619, 23.045], [4.607, 4.791, 20.168], [5.535, 1.301, 18.506], [7.215, 2.612, 23.064], [7.734, 7.835, 20.046], [5.804, 0.867, 22.575], [4.967, 2.814, 17.406], [10.574, 1.567, 19.246], [9.807, 4.363, 24.156], [1.756, 6.131, 20.77], [8.659, 9.617, 24.585], [6.51, 4.472, 20.251], [1.83, 3.036, 20.877], [8.326, 4.362, 22.777], [10.009, 2.845, 16.928], [7.215, 6.113, 23.063], [3.402, 9.617, 24.58], [8.661, 6.116, 24.585], [1.966, 2.618, 23.043], [8.174, 8.697, 18.187], [0.617, 7.876, 20.379], [7.065, 9.459, 15.566], [6.357, 4.092, 18.147], [7.218, 9.614, 23.059], [6.928, 9.486, 20.924], [4.263, 0.021, 20.445], [5.845, 2.612, 24.536], [5.799, 4.362, 22.577], [1.965, 6.119, 23.045], [3.081, 7.87, 22.761], [7.462, 6.03, 20.992], [8.329, 7.864, 22.772], [9.805, 7.865, 24.155], [1.437, 2.306, 17.751], [7.813, 0.618, 19.134], [5.801, 7.858, 22.577], [8.66, 2.612, 24.589], [9.807, 0.866, 24.154], [5.846, 6.111, 24.536], [9.631, 10.273, 18.859], [0.549, 4.368, 22.564], [6.098, 0.735, 20.45], [4.814, 1.254, 15.962], [9.51, 9.131, 20.52], [0.602, 2.618, 24.521], [9.11, 10.083, 14.944], [0.856, 4.121, 18.876], [4.548, 4.366, 24.158], [5.844, 9.615, 24.526], [9.892, 7.285, 17.443], [3.189, 5.676, 17.852], [3.083, 0.867, 22.759], [8.647, 3.939, 19.396], [4.548, 7.866, 24.158], [7.052, 2.068, 16.523], [7.094, 5.992, 13.265], [6.943, 0.041, 17.381], [3.079, 4.371, 22.761], [0.601, 6.116, 24.522], [4.611, 7.371, 17.888], [0.554, 0.872, 22.563], [4.549, 0.865, 24.156], [9.401, 8.191, 15.685], [3.314, 10.408, 14.28], [8.332, 0.865, 22.769], [2.756, 4.645, 19.765], [3.402, 2.618, 24.572], [3.402, 6.12, 24.577], [0.493, 8.743, 18.384], [2.616, 7.795, 12.387], [3.915, 9.531, 12.574], [6.136, 7.069, 19.055], [4.637, 5.237, 13.125], [3.248, 3.183, 13.803], [3.301, 8.413, 19.059], [3.038, 5.631, 15.155], [9.626, 6.442, 13.336], [10.298, 3.363, 20.482], [2.484, 0.362, 18.494], [1.795, 1.145, 16.125], [1.508, 1.956, 13.983], [0.851, 6.179, 16.735], [8.998, 4.417, 12.971], [5.281, 9.344, 17.524], [0.658, 6.375, 10.838], [8.403, 5.969, 16.691], [3.414, 10.114, 16.539], [3.228, 8.206, 16.327], [7.802, 3.822, 14.8], [6.362, 2.181, 14.358], [1.955, 3.741, 16.362], [5.355, 7.879, 13.353], [7.898, 1.023, 14.189], [10.654, 0.455, 14.062], [7.328, 7.383, 15.144], [8.337, 3.823, 17.078]]}, "run_times": ["melt and quench of 2 cells with the learned potential PET-MAD, 64 runs (172 atoms): 2,159 to 5,336 s each on 4 vCPUs (AMD EPYC, Intel Xeon).", "r²SCAN relaxation, 128 runs (172 atoms): 265 to 5,356 s each on 16 vCPUs (AMD EPYC, Intel Xeon).", "HSE06 single point, 4 runs (172 atoms): 489 to 1,378 s each on 16 vCPUs (AMD EPYC, Intel Xeon)."]}